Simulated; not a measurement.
{"property": "capture of carriers at a defect's level", "host": "α-Al₂O₃", "formula": "Al2O3", "space_group": "R-3c", "defect": "Ca on a site of Al next to Ga on a site of Al", "symbol": "Ca_Al–Ga_Al", "level": "(0/-1)", "series": ["Capture at the levels of Ca_Al–Ga_Al in α-Al₂O₃", "Capture at the (0/-1) level of Ca_Al in α-Al₂O₃, alone and with a neighbouring defect", "Capture at the (0/-1) level of Ga_Al in α-Al₂O₃, alone and with a neighbouring defect"], "method": "Every value is calculated by DFT, and not measured, in our plane-wave PAW DFT code. Each is under its method's name: the screened hybrid HSE06; DD-r²SCAN, which is r²SCAN with a share of 1/ε∞ = 0.322 of unscreened exact exchange; the middle-range hybrid HISS; or plain r²SCAN, whose gap is too narrow. The cell has 190 sites, on r²SCAN's lattice, with one mean-value k-point and smooth cutoffs centred on 510 eV (HSE06 and HISS) and 540 eV (DD-r²SCAN and r²SCAN). Each charge's start came from a search of many sites, shapes and spins in r²SCAN and HSE06, on an earlier build. HSE06 relaxed those starts. To find two states that a downhill path joins, one charge's structure is then given the other charge and relaxed. Each method relaxed both states at those spins, and followed each along the line through the minima, with closed shells kept unpolarised. Lower electronic states were searched for at both minima's structures, and not at the other points. The points take a looser SCF tolerance than the default, which moved a test's energy by under 0.2 meV. Where the carrier leaves its orbital on the defect, the difference of the two curves is extended as a straight line. Levels have Kumagai and Oba's correction (Phys. Rev. B 89, 195205), and count from that method's own band edges. The ions beyond the cell are added, as a second vibration that a point charge displaces, to the relaxation energies, Huang–Rhys factors, light, barriers and cross-sections. Cross-sections follow Alkauskas, Yan and Van de Walle (Phys. Rev. B 90, 075202), on each method's anharmonic curves. All take HSE06's electron–phonon coupling with the bands within 26 meV of the edge, uncorrected for the cell's charge, and a point charge's Sommerfeld factor at HSE06's harmonic mean mass. That analysis is by our own code. There is no spin–orbit coupling, dispersion term, vibrational entropy or narrowing of the gap by vibrations.", "lab_check": {"result": "This kind missed most of the marks that were set before it was compared with measurements. Only its levels passed. The figures are HSE06's, mostly for Si, Ge and GaN, and no gate oxide or silicon nitride was checked.", "levels": "Passed in HSE06 and DD-r²SCAN, and missed in the other two. 55 of 57 were found, and missed by 0.13 eV on average (10% of the gap), and by up to 0.67. DD-r²SCAN's missed by 0.13, HISS's by 0.18 and r²SCAN's by 0.28. Differences within a host missed by 0.14 eV, which is 90% of their mean size, though those over 0.2 eV had the right sign in 93% of pairs. The only three in oxides (Ga₂O₃ and ZnO) were all about 0.4 eV too shallow (34 to 71% of their depth). HSE06's gaps of GaN and AlN are 8% too narrow, and the other hybrids' 5 to 16% too wide. Oxides' gaps may be further off.", "relaxation_energies": "Missed. 20 were too large by 0.17 eV on average (53% of the measured mean), as an offset and not a factor, and the other hybrids' were larger still. In GaN about 0.07 eV of that comes from how the measured ones are defined. Changes within a host were good to 28%, and those over 0.1 eV had the right sign in 96% of pairs. Ten phonon energies were 37% too low, largely as they leave out the ions beyond the cell.", "light": "Missed. All 16 energies were too low, by 0.45 eV on average (17%; DD-r²SCAN's missed by 12% and HISS's by 11%) and by up to 1.3 in ZnO, though changes over 0.2 eV within a host all had the right sign. Ten widths in GaN were within 11% on average, but their order was unreliable.", "cross_sections": "Missed badly. 30 of 44 got a value. The 16 that release under three times their relaxation energy were off by a median factor of 10, and by up to 10⁵. The other 14 were off by a median factor of about 6,000, and by up to 10¹⁰ or more, nearly all too low, as were all 7 at attractive centres.", "barriers": "Missed. The cross-sections' own had a value for only 11, which missed by 0.02 eV on average, or as much as their size. Of the 16 classical barriers on the curves, 8 were under 0.1 eV, and the rest were 0.12 to 2.3 eV. So a high barrier or a small cross-section here doesn't show that the real capture is slow."}, "known_error": "A random sample, of 69 levels of 25 defects, was repeated in HSE06 in a cell about twice as large, at one k-point. In gaps over 2 eV the levels moved by 0.3% of the gap on average, the relaxation energies by 1.5% of their mean and the barriers by 5% of theirs. In narrower gaps those were 1.3%, 7% and 27%, the last mostly in a few cases. Cross-sections typically moved under twofold, but at worst by over 10⁵ (in Ge). By the later, fuller set of those repeats, about one in nine distances between the minima, and one in seven Huang–Rhys factors, moved by 10% or more. Searching 26 crossings in all coordinates changed their barriers by about 20% of their mean, and lowered 5 by over 0.1 eV. In a small cell, VASP's HSE06 repeated 172 sums of the two relaxation energies to 0.3% of their mean in the wider gaps, and to 0.5% in the narrower. In one more it ended in another electronic state, and was 55% higher. A barrier that rests on an extended curve is rough. Searching 61 defects again, with three times the random moves, found a lower state at 7 of their 183 stable charges (4%).", "definitions": "Q is the mass-weighted distance along the straight line from the higher charge's minimum (x = 0) to the lower's (x = 1). A charge's relaxation energy is its energy at the other's structure above its own minimum. Its phonon energy is from the cell's curvature along Q about that minimum, and its Huang–Rhys factor counts the phonons in its relaxation. A barrier on the curves is the least classical energy at which the two states meet, with the carrier at its band's edge. Tunnelling or a crossing off the line can make a real activation energy far lower, and a repulsive centre's field adds to it. Marcus's is (released − λ)²/4λ, for the mean relaxation energy λ, where the two are within twofold. A capture is inverted if it releases more than the final charge's relaxation energy. Light's energies are vertical ones, between the level and that band's edge. They're given where they lie in the gap and both charges keep the carrier on the defect, and don't show that it glows. A width is at half height, for a Gaussian. It takes one vibration along the line for all those in the cell, and so is narrower than they would give wherever soft and stiff ones both take part. A cross-section is for direct capture by many phonons alone, into one final structure, and is the coefficient over √(3kT/m), with the density-of-states mass. It leaves out capture through excited or hydrogen-like states, other vibrations, Auger capture and light, so a real one can be far larger. The carrier is taken to be in its band, though many oxides trap holes by themselves. A host's atom between the sites, with an empty site beside it, has sometimes just swung aside by about 1 Å, with its bonds whole. A small v is a vacancy.", "notes_with_values_in_HSE06_unless_they_name_another_method": ["Some of these results are doubtful; see the notes after them."], "band_gap_eV": {"HSE06": 8.11, "DD-r²SCAN": 10.15, "HISS": 9.45, "r²SCAN": 7.15}, "level_above_valence_band_eV": {"HSE06": 1.06, "DD-r²SCAN": 2.03, "HISS": 1.5, "r²SCAN": 0.48}, "distance_between_the_minima_u½Å": {"HSE06": 2.04, "DD-r²SCAN": 2.29, "HISS": 2.28, "r²SCAN": 1.61}, "longest_move_of_an_atom_Å": {"HSE06": 0.18, "DD-r²SCAN": 0.2, "HISS": 0.2, "r²SCAN": 0.13}, "part_of_each_relaxation_energy_from_ions_beyond_the_cell_eV": 0.39, "states": [{"charge": 0, "net_spin_μB": 1, "structure_in_HSE06": "One Ca lies 0.31 Å from a 6-fold site of Al, with 6 O at 2.08 to 2.32 Å. One Ga lies on a 6-fold site of Al, with 6 O at 1.84 to 2.30 Å. Those two atoms are 3.36 Å apart.", "relaxation_is_a_rough_one_from_an_extended_curve_in": "HSE06 and r²SCAN", "relaxation_energy_eV": {"HSE06": 1.16, "DD-r²SCAN": 1.46, "HISS": 1.43, "r²SCAN": 0.6}, "phonon_energy_meV": {"HSE06": 43, "DD-r²SCAN": 44, "HISS": 44, "r²SCAN": 34}, "Huang_Rhys_factor": {"HSE06": 22.0, "DD-r²SCAN": 28.0, "HISS": 27.0, "r²SCAN": 9.8}}, {"charge": -1, "net_spin_μB": 0, "structure_in_HSE06": "One Ca lies on a 6-fold site of Al, with 6 O at 2.07 to 2.28 Å. One Ga lies on a 6-fold site of Al, with 6 O at 1.89 to 2.10 Å. Those two atoms are 3.40 Å apart.", "relaxation_energy_eV": {"HSE06": 1.62, "DD-r²SCAN": 1.8, "HISS": 1.8, "r²SCAN": 1.15}, "phonon_energy_meV": {"HSE06": 51, "DD-r²SCAN": 50, "HISS": 50, "r²SCAN": 50}, "Huang_Rhys_factor": {"HSE06": 28.0, "DD-r²SCAN": 32.0, "HISS": 32.0, "r²SCAN": 19.0}}], "electron_capture": {"reaction": "Ca_Al–Ga_Al(0) + e⁻ → Ca_Al–Ga_Al(-1)", "centre": "neutral", "energy_released_eV": {"HSE06": 7.05, "DD-r²SCAN": 8.12, "HISS": 7.95, "r²SCAN": 6.67}, "barrier_on_the_curves_eV": {"HSE06": "over 2.5", "DD-r²SCAN": "over 2.5", "HISS": "over 2.5", "r²SCAN": "over 2.5"}, "Marcus's_barrier_eV": {"HSE06": "over 2.5", "DD-r²SCAN": "over 2.5", "HISS": "over 2.5", "r²SCAN": "over 2.5"}, "emitted_light_eV": {"HSE06": 5.43, "DD-r²SCAN": 6.32, "HISS": 6.15, "r²SCAN": 5.53}, "its_width_at_0_K_eV": {"HSE06": 0.78, "DD-r²SCAN": 0.78, "HISS": 0.78, "r²SCAN": 0.72}, "absorbed_light_that_frees_the_carrier_eV": {"DD-r²SCAN": 9.58, "HISS": 9.38}, "doubts_on_the_cross_section": "In HSE06 the capture releases over three times its relaxation energy, where one vibration gives far too little, and other routes usually take over.", "direct_multiphonon_cross_section_at_300_K_cm²": {"HSE06": "under 1e-24", "DD-r²SCAN": "under 1e-24", "HISS": "under 1e-24", "r²SCAN": "under 1e-24"}, "in_HSE06": {"coupling_eV_per_u½Å": 0.031, "coupling_taken_at": "Ca_Al–Ga_Al(0)", "Sommerfeld_factor_at_300_K": 1.0}}, "hole_capture": {"reaction": "Ca_Al–Ga_Al(-1) + h⁺ → Ca_Al–Ga_Al(0)", "centre": "attractive", "energy_released_eV": {"HSE06": 1.06, "DD-r²SCAN": 2.03, "HISS": 1.5, "r²SCAN": 0.48}, "barrier_rests_on_an_extended_curve_in": "HSE06, DD-r²SCAN, HISS and r²SCAN", "barrier_on_the_curves_eV": {"HSE06": 0.0, "DD-r²SCAN": 0.05, "HISS": 0.0, "r²SCAN": 0.01}, "Marcus's_barrier_eV": {"HSE06": 0.02, "DD-r²SCAN": 0.02, "HISS": 0.0, "r²SCAN": 0.04}, "emitted_light_eV": {"DD-r²SCAN": 0.57, "HISS": 0.07}, "absorbed_light_that_frees_the_carrier_eV": {"HSE06": 2.68, "DD-r²SCAN": 3.83, "HISS": 3.3, "r²SCAN": 1.62}, "doubts_on_the_cross_section": "A value over 2.0e-14 cm² passes what s-wave scattering allows at 300 K, so it only shows that the capture is very fast.", "direct_multiphonon_cross_section_at_300_K_cm²": {"HSE06": 3.2e-14, "DD-r²SCAN": 1.4e-14, "HISS": 3.7e-14, "r²SCAN": 2.3e-14}, "its_range_among_the_hybrids_in_decades": 0.4, "in_HSE06": {"coupling_eV_per_u½Å": 0.014, "coupling_taken_at": "Ca_Al–Ga_Al(0)", "Sommerfeld_factor_at_300_K": 15.0, "coefficient_at_300_K_cm³_per_s": 2.5e-07, "cross_section_cm²": {"150 K": 6.7e-14, "450 K": 1.9e-14}, "its_activation_energy_near_300_K_eV": -0.03}}, "agreement_between_methods": {"the_level_lies": {"in the gap's lower half": "HSE06, DD-r²SCAN, HISS and r²SCAN"}, "the_lower_barrier_on_the_curves_is": {"the hole's": "HSE06, DD-r²SCAN, HISS and r²SCAN"}, "the_electron's_capture_is": {"inverted": "HSE06, DD-r²SCAN, HISS and r²SCAN"}, "the_hole's_capture_is": {"not inverted": "HSE06 and r²SCAN", "inverted": "DD-r²SCAN and HISS"}, "range_of_λ_among_the_hybrids_as_percent_of_its_mean": 16}, "atoms_in_HSE06": {"orbital_that_takes_the_carrier": "By Löwdin's projections at x = 0.5 and one k-point, which can make like atoms differ, it has 42% on O10 (mostly p) and 34% on O4 (mostly p), and 2% on the half of the atoms that is furthest from the defect.", "bonds_and_near_distances_that_change_most_Å_from_0_to_-1": ["O4–O10 2.18 → 2.39", "O10–Ga1 2.302 → 2.100", "Al1–O10 1.947 → 1.805", "Al3–O12 1.890 → 1.979", "O2–Ga1 1.847 → 1.928", "Al2–O4 1.866 → 1.789", "O4–Ca1 2.150 → 2.073"], "columns": "atom | place at x = 0, in Å from the defect's middle | move to x = 1, in Å | moments at x = 0 and 1, in μB | Bader charges likewise", "nearest_atoms": ["Ca1 | -0.04 -1.33 -1.03 | 0.04 -0.07 -0.03 | 0.02 0.00 | 1.54 1.53", "Ga1 | 0.04 1.33 1.03 | -0.07 0.05 -0.13 | 0.00 0.00 | 2.02 2.04", "O1 | 0.76 2.89 1.70 | 0.00 -0.01 0.01 | 0.00 0.00 | -1.59 -1.61", "O2 | 0.96 -0.14 1.67 | -0.01 0.04 0.00 | 0.00 0.00 | -1.60 -1.63", "O3 | -1.73 1.26 1.76 | -0.01 -0.01 0.00 | 0.00 0.00 | -1.61 -1.62", "O4 | -0.92 0.54 -0.45 | 0.01 -0.18 -0.02 | 0.34 0.00 | -1.32 -1.58", "O5 | 1.94 -1.54 -0.43 | 0.03 0.00 0.00 | 0.00 0.00 | -1.68 -1.68", "O6 | -1.08 -3.02 -0.44 | -0.02 -0.02 0.01 | 0.00 0.00 | -1.68 -1.68", "O7 | 1.46 1.32 -0.51 | 0.02 0.00 -0.01 | 0.00 0.00 | -1.65 -1.66", "O8 | -1.54 -1.43 -2.73 | 0.00 -0.02 -0.01 | 0.00 0.00 | -1.69 -1.69", "O9 | 0.73 -0.04 -2.75 | 0.00 0.00 0.00 | 0.00 0.00 | -1.69 -1.69", "O10 | -0.77 2.71 -0.63 | 0.05 0.03 0.09 | 0.51 0.00 | -1.24 -1.66", "O11 | 0.78 -2.70 -2.72 | 0.02 -0.02 -0.03 | 0.01 0.00 | -1.69 -1.69", "Al1 | 0.02 4.16 0.41 | -0.02 -0.02 -0.06 | 0.01 0.00 | 2.59 2.59", "Al2 | -2.50 0.02 0.41 | 0.05 -0.02 -0.03 | 0.01 0.00 | 2.59 2.59", "Al3 | -2.48 2.72 -1.39 | 0.09 0.01 0.06 | 0.01 0.00 | 2.59 2.59", "O12 | -3.87 2.71 -2.66 | 0.02 0.01 0.01 | 0.00 0.00 | -1.73 -1.73"]}, "curves_in_HSE06": {"columns": "x | Q in u½Å | the cell's energy in eV above its own minimum, of Ca_Al–Ga_Al(0) | of Ca_Al–Ga_Al(-1). Brackets mark a point that the curve leaves out, as one charge's electrons are changing their state there or before it, and a dash one that wasn't obtained.", "points": ["-1.62 | -3.30 | 2.605 | 8.000", "-1.20 | -2.44 | 1.405 | 5.687", "-0.79 | -1.62 | 0.606 | 3.826", "-0.40 | -0.81 | 0.150 | 2.357", "0.00 | 0.00 | 0.000 | 1.223", "0.25 | 0.51 | 0.056 | 0.695", "0.50 | 1.02 | 0.214 | 0.312", "0.75 | 1.53 | 0.445 | 0.079", "1.00 | 2.04 | (0.646) | 0.000", "1.33 | 2.72 | (0.811) | 0.146", "1.67 | 3.41 | – | 0.610", "2.01 | 4.11 | – | 1.410", "2.36 | 4.82 | – | 2.613"]}, "host_crystal": {"primitive_cell_Å": ["-4.7596 0.0000 0.0000", "2.3798 -4.1219 0.0000", "-2.3798 1.3740 4.3321"], "supercell_matrix": [[-2, -3, -1], [0, 2, -1], [3, 0, -1]], "nearest_image_Å": 12.7, "means_over_directions_in_r²SCAN": {"optical_permittivity": 3.1, "static_permittivity": 10.1, "mean_longitudinal_optical_phonon_meV": 108}, "masses_of_one_band_and_valley_in_HSE06": {"electron": {"density_of_states": 0.38, "harmonic_mean": 0.38}, "hole": {"density_of_states": 2.1, "harmonic_mean": 0.9}}}, "notes_on_the_results": {"notes_with_values_in_HSE06_unless_they_name_another_method": ["This Ca_Al–Ga_Al(-1) lies 0.02 eV above the lowest that was found at that charge. The level between the two charges' lowest states is at 1.04 eV from the valence band's edge.", "In DD-r²SCAN and HISS the carrier changes its orbital on the defect between the minima. The curves keep to one orbital, so barriers beyond that change are less sure."]}, "run_times": ["HSE06 relaxation and search for lower electronic states in our DFT code, 3 runs (190 atoms): 21 to 27 s each on one H100.", "HSE06 in our DFT code: both charges' relaxations, the points of both curves, and the searches for lower electronic states (190 atoms): 185 s on one H100.", "HSE06 relaxation of the perfect supercell, and band edges in the primitive cell, in our DFT code (190 atoms): 22 s on one H200.", "HSE06 electron–phonon couplings with the band edges in our DFT code (190 atoms): 116 s on one H100.", "DD-r²SCAN in our DFT code: both charges' relaxations, the points of both curves, and the searches for lower electronic states (190 atoms): 322 s on one H100.", "DD-r²SCAN relaxation of the perfect supercell, and band edges in the primitive cell, in our DFT code (190 atoms): 14 s on one H200.", "HISS in our DFT code: both charges' relaxations, the points of both curves, and the searches for lower electronic states (190 atoms): 252 s on one H100.", "HISS relaxation of the perfect supercell, and band edges in the primitive cell, in our DFT code (190 atoms): 28 s on one H200.", "r²SCAN in our DFT code: both charges' relaxations, the points of both curves, and the searches for lower electronic states (190 atoms): 896 s on 32 vCPUs (AMD EPYC 9755).", "r²SCAN relaxation of the perfect supercell, and band edges in the primitive cell, in our DFT code (190 atoms): 12 s on 32 vCPUs (AMD EPYC)."]}